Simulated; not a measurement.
{"formula": "Sr2GdBiO6", "space_group": "P2_1/c", "property": "Mössbauer parameters", "of": {"nucleus": "155Gd"}, "method": {"name": "r²SCAN", "program": "dft", "known_error": "In our tests its isomer shifts missed 17 measured ones by 0.02 mm/s on average, of a range of 0.7."}, "notes": ["The parameters are for atoms at rest. Velocities are for the γ ray of 86.5 keV. The coupling is eQVzz, for the ground level's tabulated quadrupole moment Q of +1270 mb (Stone, IAEA, INDC(NDS)-0833, 2021).", "The isomer shift is against a source in SmPd₃, from the density at the nucleus by a straight line that is fitted to the measured shifts of 17 sites. Thirteen of those sites are in closely related silicides, and none is in an oxide. In our tests on three metals, Vzz was 0.4 to 1.6 times the measured one.", "Spin–orbit coupling is left out, which can move the gradients at and beside Gd and Bi. In our tests it moved some heavy elements' by next to nothing, and Bi's in Bi₂Se₃ by over half.", "The gradients are those of the magnetic state, whose order, uneven filling of the orbitals or slight distortion can give a site a gradient or an asymmetry that the structure's symmetry forbids.", "The remaining notes are on the crystal's structure and ground state.", "The gap in r²SCAN is typically 20 to 30% too narrow, by our tests.", "r²SCAN can choose the wrong magnetic order, or give one to a crystal that really has none."], "caution": "The crystal's structure or ground state is in some doubt; see the notes after the results.", "values": {"sites": {"Gd": {"isomer_shift_mm_per_s": 0.45, "quadrupole_coupling_mm_per_s": 1.42, "Vzz_1e21_V_per_m2": 3.22, "asymmetry": 0.66, "Vzz_axis": "at 64° to its shortest bond (to O)"}}}, "structure": {"cell": {"a": 5.918, "b": 6.054, "c": 10.292, "beta": 124.91}, "sites": [["Sr", "4e", 0.2618, 0.0451, 0.7499], ["Gd", "2a", 0, 0, 0], ["Bi", "2d", 0.5, 0, 0.5], ["O", "4e", 0.1653, 0.0348, 0.2606], ["O", "4e", 0.2637, 0.6969, 0.0489], ["O", "4e", 0.3596, 0.2155, 0.0526]], "relaxed_in": "r²SCAN", "starting_structure": "a calculated one from the Materials Project"}, "ground_state": {"method": "r²SCAN", "program": "dft", "energy_above_hull_meV_per_atom": 0, "magnetic_order": "antiferromagnetic", "kind_of_order_is_decided_in_this_method": false}, "notes_on_the_results": {"notes": ["No hyperfine field is given, since in our tests at Eu and Gd its contact part was 3 to 8 times the whole measured field.", "The remaining notes are on the crystal's structure and ground state.", "Learned potentials relaxed some other structures of this formula and put them higher, and DFT didn't calculate them, so one may still be lower.", "The magnetic order is undecided, since the lowest states are too close to rank with confidence.", "The gap depends on the order: in r²SCAN and on the same k-points, another state, with a net moment of 7.0 μB per formula unit, has a gap that is 0.12 eV narrower."]}, "run_times": {"this_property": ["r²SCAN single point with electric field gradients (20 atoms, 140 k-points, spin-polarised): 1.8 min on 16 vCPUs (Intel Xeon)."]}}